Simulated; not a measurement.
{"step": "Co(CO)* → Co* + CO*", "covered_by": "Si*, 16 in the cell, or 13.7 a nm²", "face": "CoSi(100)", "about": "Part of a network of reactions for the thermal atomic layer deposition of CoSi on itself. The slab was cut from the crystal at rev-vdW-DF2's lattice (a = 4.419 Å), and is 7.5 Å thick, with its lowest 50% of atoms held and Co and Si outermost. In rev-vdW-DF2 it had the lowest surface energy, by only 1 to 3%, of 29 endings of 6 low-index faces that aren't polar, each in its smallest cell, at chemical potentials midway between those of the film's equilibria with its two neighbouring solids. In rev-vdW-DF2's tests of this slab with Cl, CO and an adatom, a finer k-mesh than the energies' moved an energy of adsorption by up to 0.008 eV (0.5%), a wider cell (where the site was the same) by 0.005 eV (0.3%), and more held layers by 0.01 eV (0.7%), where the percentages are of those energies' mean size. The clean slab has no moment in rev-vdW-DF2, but r²SCAN+rVV10 has a magnetic state that is 20 meV an atom lower, which isn't used.", "method": "Plane-wave PAW DFT in our DFT code. rev-vdW-DF2 made the structures and vibrations, from starts that learned potentials proposed, and r²SCAN+rVV10, optB88-vdW and RPBE are single points on those structures. optB88-vdW is close kin to rev-vdW-DF2, so their agreement shows little. RPBE has no dispersion, so it binds large fragments too weakly, to the slab and to each other. A star marks what is adsorbed. Energies are electronic, with no zero-point energy unless they say so. PET-MAD ran with D3 dispersion. The slab is Co48Si48, with its lowest 48 atoms held, in a cell of 1.17 nm² by 27.5 Å, with a dipole correction. Its k-mesh is 2×2 shifted for structures and 3×3 for energies, which are extrapolated from a Gaussian smearing of 0.2 eV. Each energy had a search for lower electronic states. rev-vdW-DF2's also tested for a magnet, and the other methods have spin only where it found one. In a bond or a structure the slab's atoms are marked (s) and the layer's (l), and z is from the slab's highest atom under the layer alone. Atoms count as bonded within 1.22 times the sum of their covalent radii plus 0.1 Å, and hollows of different stacking aren't told apart. Wavenumbers are with the slab held still, so by the reduced mass the stretch of a bond to one of its atoms is too low, by up to about half where that atom is much the lighter. The layer is held still too, so the stretch of a heavy atom's bond to one of its light atoms can be several times too low. The layer serves as the surface. Its atoms stay near their places in the lowest arrangement found in which all touch the slab, and none of the slab's moves by over about 1.8 Å. Each energy is taken against that layer alone. Whatever the equation names is added to the whole layer. Whether such a layer would form, or last at a process's temperature, isn't tested here. Each reactant and product is at its lowest found, in a cell of its own with the whole layer.", "the_layer_alone_in_rev-vdW-DF2": {"copies_by_their_bonds": {"Si to 1 Co and 1 Si": 6, "Si to 2 Co and 1 Si": 3, "Si to 1 Co": 2, "Si to 2 Co and 2 Si": 2, "Si to 1 Si": 2, "Si to 2 Co and 3 Si": 1}, "contacts_of_bonding_length_between_copies": {"Si–Si": 22}}, "search": "The learned potential PET-MAD began 18 scans and 40 guesses with the bonds half made, and refined the lowest. DFT tried 2 of its lowest paths, and a lower one may exist. Moves between sites are taken to be faster than the step.", "known_errors": ["Against 15 barriers of small molecules on Ru, Rh, Ir and NiAl, derived from measurements (three are those of functionals that match molecular beams, one of them RPBE), the mean absolute error was 0.41 eV (46% of the mean size) in rev-vdW-DF2, 0.50 (55%) in r²SCAN+rVV10, 0.35 (39%) in optB88-vdW and 0.16 (18%) in RPBE. On average rev-vdW-DF2 put the 7 from the gas 0.56 eV (77%) too low, the 5 splittings on the surface 0.29 eV (31%) too low and the 3 recombinations 0.28 eV (22%) too high. In rev-vdW-DF2, 29 differences between them of over 0.2 eV (0.87 on average) were 58% off, and 86% had the right sign. So rev-vdW-DF2 missed our pass mark (0.2 eV and 25%, with differences under 50% off and 85% right in sign). RPBE met it. Trends between faces are barely tested. No measured case had a halogen, a precursor or a large ligand, or was on Mo or a silicide.", "In all 26 whole reactions that were checked against tabulated enthalpies (of metal halides, carbonyls and RuO₄), all four methods put the way from the gaseous precursor to the film too far uphill, by a mean 1.6 to 1.9 eV a molecule (47% to 57% of the mean size). Their spread doesn't show this error, and how it's shared among the steps is unknown.", "That check is of clean faces. Among spectators only two values were checked, water's binding among O on Ru and CO's barrier to burning among O on Rh (with 0.44 of a layer, against the measured 0.5), and the mean absolute error was 0.18 eV (20% of the mean size) in rev-vdW-DF2, 0.33 (37%) in r²SCAN+rVV10, 0.18 (21%) in optB88-vdW and 0.27 (30%) in RPBE. These are too few for a pass.", "A lower arrangement may exist. A fragment that is no step's reactant has seldom had such a start.", "Of 161 random states and tops on covered faces, a search twice as long from another seed found one lower by over 0.1 eV for 29 (18%), by 1.12 eV at most, and only a higher one for 25. It found one for 1 of the 2 that had none.", "In 14 random cases with no spin in the narrower cells, VASP's r²SCAN+rVV10 gave the saddles' heights over their two ends within 0.008 eV of this program's on average (1.0% of their mean size), and 0.04 eV at worst."], "outcome": "The top is a saddle that was converged on DFT's forces, with a negative curvature along its mode. DFT relaxations from its two sides gave the structures before and after it. Those could stop at 0.05 eV/Å, so either may be a shelf and no true minimum.", "top_above_the_reactants_eV": {"covered": {"rev-vdW-DF2": 1.52, "r²SCAN+rVV10": 1.77, "optB88-vdW": 1.6, "RPBE": 1.75, "range": "0.25 eV, 15% of their mean size (0.25 eV without RPBE)"}}, "top_above_the_products_eV": {"covered": {"rev-vdW-DF2": 0.31, "r²SCAN+rVV10": 0.32, "optB88-vdW": 0.39, "RPBE": 0.37, "range": "0.08 eV, 23% of their mean size (0.08 eV without RPBE)"}}, "reaction_energy_eV": {"covered": {"rev-vdW-DF2": 1.21, "r²SCAN+rVV10": 1.45, "optB88-vdW": 1.21, "RPBE": 1.37, "range": "0.24 eV, 18% of their mean size (0.24 eV without RPBE)", "signs": "agree"}, "clean": {"rev-vdW-DF2": 0.09, "r²SCAN+rVV10": 0.12, "optB88-vdW": 0.06, "RPBE": -0.01}}, "rates": {"about": "By transition-state theory, at kT/h over the highest in free energy of the top and the two sides, with no tunnelling, diffusion or count of equivalent paths. Where two fragments meet, a constant is per site, and is to be multiplied by both coverages. The adsorbate's atoms vibrate harmonically on a rigid slab, with imaginary modes and those under 50 cm⁻¹ raised to that, which understates the entropy of what is loosely bound. They leave out the layer's own vibrations and the entropy of its arrangements.", "°C": [200, 300, 400], "forward": {"rev-vdW-DF2_zero_point_change_to_the_top_eV": -0.05, "rev-vdW-DF2_prefactor_over_the_top_at_300_°C_per_s": "1.5e+12", "log10_rate_constant_per_s": {"rev-vdW-DF2": [-3.5, -0.8, 1.2], "r²SCAN+rVV10": [-6.2, -3.0, -0.7], "optB88-vdW": [-4.4, -1.5, 0.6], "RPBE": [-5.9, -2.7, -0.5], "range": [2.7, 2.2, 1.9], "range_without_RPBE": [2.7, 2.2, 1.9]}}, "backward": {"rev-vdW-DF2_zero_point_change_to_the_top_eV": -0.03, "rev-vdW-DF2_prefactor_over_the_top_at_300_°C_per_s": "3.3e+12", "log10_rate_constant_per_s": {"rev-vdW-DF2": [9.5, 10.0, 10.4], "r²SCAN+rVV10": [9.4, 9.9, 10.4], "optB88-vdW": [8.6, 9.4, 9.8], "RPBE": [8.8, 9.5, 9.9], "range": [0.9, 0.6, 0.6], "range_without_RPBE": [0.9, 0.6, 0.6]}}}, "in_rev-vdW-DF2": {"apart": {"Co(CO)*": "Co to 1 Co and 5 Si", "Co*": "Co to 3 Co and 5 Si", "CO*": "C to 2 Si"}, "along_the_path": {"before": {"eV_against_the_top_on_the_structures_mesh": -1.11, "parting_Co1–C2_Å": 1.75, "bonded": "Co to 1 Co and 5 Si"}, "top": {"eV_against_the_top_on_the_structures_mesh": 0.0, "parting_Co1–C2_Å": 2.56, "bonded": "Co to 3 Co and 5 Si; C to 2 Si"}, "after": {"eV_against_the_top_on_the_structures_mesh": -0.09, "parting_Co1–C2_Å": 3.33, "bonded": "Co to 3 Co and 5 Si; C to 2 Si"}}, "at_the_top": {"bonds_to_the_slab_Å": {"Co1–Si(s)": [2.25, 2.33], "Co1–Si(l)": [2.27, 2.29, 2.29], "Co1–Co(s)": [2.7, 2.71, 2.74], "C2–Si(l)": [2.08, 2.09]}, "own_bonds_Å": {"C2–O3": 1.19}, "bader_charge_e": -1.21, "bader_charges_e": {"Co1": -0.38, "C2": 0.24, "O3": -1.07}, "work_function_eV": {"the_layer_alone": 4.54, "with_it": 4.76}, "wavenumbers_cm-1": "59 158 178 192 229 250 301 377 1678", "structure_Å": "Co1 0.00 0.00 1.06; C2 -0.36 -1.89 2.75; O3 -0.19 -1.41 3.83; Co(s) 0.33 -1.64 -1.08; Si(s) -0.62 0.65 -1.01; Si(s) 1.95 0.00 -0.21; Co(s) 1.05 2.16 -0.26; Co(s) -2.20 -0.90 -0.21; Si(l) -2.14 0.71 1.46; Si(l) 0.13 2.12 1.93; Si(l) 1.01 -2.03 1.18; Si(l) -1.84 -3.21 2.11"}}, "notes": ["On the clean face's lowest proposed path DFT found no saddle, as it only falls towards the products, so there is no top to compare."], "doubts": ["Some of these results are doubtful; see the notes after them."], "notes_on_the_results": {"doubts": ["Co(CO)* on the clean face has a moment, but r²SCAN+rVV10 would make the whole slab a magnet. So that method ran without spin, and its energy includes rev-vdW-DF2's change with spin, of -0.05 eV.", "Co* on the clean face has a moment, but r²SCAN+rVV10 would make the whole slab a magnet. So that method ran without spin, and its energy includes rev-vdW-DF2's change with spin, of -0.08 eV.", "In rev-vdW-DF2 1 of 5 starts of CO* didn't stay as they were. The lowest of those moved an atom of the surface by 1.7 Å, 0.03 eV below the given state, which may be short-lived.", "On a rigid slab the saddle has no imaginary mode, so its lowest one is left out of the rates."]}, "run_times": ["a search for a fragment's layers with the learned potential PET-MAD (120 atoms): 4,148 s on 16 vCPUs (AMD EPYC).", "anneals by molecular dynamics, and relaxations with a learned potential, and not DFT (112 atoms): 157 s on one shared H100.", "relaxations with a learned potential, and not DFT (112 atoms): 2 s on one shared H100.", "rev-vdW-DF2 relaxation of a slab in our DFT code, 5 runs (112 atoms): 84 to 104 s each on 16 vCPUs (AMD EPYC).", "rev-vdW-DF2 single point on a slab in our DFT code, with a search for lower electronic states, 4 runs (112 to 115 atoms): 28 to 774 s each on 16 vCPUs (AMD EPYC, Intel Xeon).", "a search for a fragment's poses with the learned potential PET-MAD (115 atoms): 714 s on 16 vCPUs (AMD EPYC).", "a search for a step's saddles with the learned potential PET-MAD (115 atoms): 2,777 s on 16 vCPUs (AMD EPYC).", "rev-vdW-DF2 search for a saddle and its ends in our DFT code, with the learned potential PET-MAD choosing the steps (115 atoms): 4,977 s on 16 vCPUs (Intel Xeon).", "r²SCAN+rVV10 single point on a slab in our DFT code, with a search for lower electronic states, 2 runs (112 to 115 atoms): 192 to 271 s each on 16 vCPUs (AMD EPYC, Intel Xeon).", "optB88-vdW single point on a slab in our DFT code, with a search for lower electronic states, 2 runs (112 to 115 atoms): 52 to 61 s each on 16 vCPUs (AMD EPYC).", "RPBE single point on a slab in our DFT code, with a search for lower electronic states, 2 runs (112 to 115 atoms): 57 to 97 s each on 16 vCPUs (AMD EPYC).", "rev-vdW-DF2 force constants of an adsorbate by finite differences in our DFT code (115 atoms): 712 s on 16 vCPUs (AMD EPYC)."]}